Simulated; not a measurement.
{"formula": "Y2MgCu4Ga3", "space_group": "P-4m2", "property": "orbital make-up of the electronic states", "method": {"name": "r²SCAN, with Löwdin's projections of the states", "program": "our DFT code", "known_error": "In our tests on 61 crystals, our DFT code and VASP agreed within 0.05 eV on a centre and 1 point on a share nine times in ten, but another choice of orbitals often changes a share by 10 to 60% of itself, and typically moves a centre by 0.1 eV, or by 0.3 for an early metal's d and 0.7 for a metal's p."}, "notes": ["Our DFT code projects the states on free atoms' orbitals, made orthogonal by Löwdin's method, and our own script averages over energy, so counts and shares are approximate.", "A shell's centre is the mean energy of the middle 80% of its filled states, over all its element's atoms, and its marks are the means around their 10% and 90% points. Its count includes its share of the bonds, so a formally empty shell has one too.", "Energies are from the Fermi level, and states are counted down to −12 eV, or −17 for Y 4d, Ga 4s and Ga 4p. A shell may have gaps between its marks, so its centre is a mean and needn't be a level. Weight in a distant band can pull a mark far out, and the centre too.", "Densities of states are of both spins, and are converged to about 5%, except beside narrow peaks and in dips. Those at the Fermi level are averaged over about 0.1 eV, so beside a steep edge they take in its tail.", "The rest of the states lies in shells that aren't named, such as most elements' outer s, or in no orbital, as between the atoms. Most metals' empty p shells aren't projected on, so their neighbours' counts and shares take in part of that weight.", "The d shell of Y is wide enough to take in part of the neighbours' states, so its weight in the filled states and at the Fermi level can be too high."], "values": {"filled_shells": {"Y 4d": {"electrons_per_atom": 2.1, "centre_eV": -2.13, "lower_mark_eV": -6.3, "upper_mark_eV": -0.2}, "Cu 3d": {"electrons_per_atom": 9.7, "centre_eV": -3.31, "lower_mark_eV": -4.0, "upper_mark_eV": -2.6}, "Ga 4s": {"electrons_per_atom": 1.3, "centre_eV": -6.63, "lower_mark_eV": -8.5, "upper_mark_eV": -2.0}, "Ga 4p": {"electrons_per_atom": 2.8, "centre_eV": -2.55, "lower_mark_eV": -5.3, "upper_mark_eV": -0.4}}, "states_at_the_fermi_level_per_eV_per_atom": 0.55, "mean_states_per_eV_per_atom_in_ranges_from_the_fermi_level": {"−1.5 to 0 eV": 0.52, "−0.3 to 0 eV": 0.56, "0 to 0.3 eV": 0.52, "0 to 1.5 eV": 0.36}, "shares_at_the_fermi_level_percent": {"Y 4d": 38, "Ga 4p": 36, "Cu 3d": 10, "Ga 4s": 2, "the rest": 15}, "states_at_the_fermi_level_per_eV_per_atom_of_its_element": {"Y 4d": 1.05, "Cu 3d": 0.13, "Ga 4s": 0.035, "Ga 4p": 0.67}}, "structure": {"cell": {"a": 4.122, "c": 10.24}, "sites": [["Y", "2g", 0, 0.5, 0.2658], ["Mg", "1a", 0, 0, 0], ["Cu", "1c", 0.5, 0.5, 0.5], ["Cu", "1d", 0, 0, 0.5], ["Cu", "2g", 0, 0.5, 0.8558], ["Ga", "1b", 0.5, 0.5, 0], ["Ga", "2g", 0, 0.5, 0.6255]], "relaxed_in": "r²SCAN", "starting_structure": "a calculated one from the Alexandria database"}, "ground_state": {"method": "r²SCAN", "program": "our DFT code", "energy_above_hull_meV_per_atom": 50, "magnetic_order": "none"}, "notes_on_the_results": {"notes": ["Within 1.5 eV of the Fermi level the density of states, per eV and atom and averaged over about 0.1 eV, is highest (0.58) at −0.10 eV. It stays above half of that from −1.93 to +1.28 eV, which reaches beyond those 1.5 eV. Within 1.5 eV of the Fermi level it is lowest (0.21) at the upper end of that range."]}, "run_times": {"this_property": ["Our DFT code, r²SCAN single point with density of states (10 atoms, 324 k-points, 1,792-point k-mesh for the density of states): 39 s on 16 vCPUs (Intel Xeon)."]}}